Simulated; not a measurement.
{"formula": "Sr4Pd3Bi8", "space_group": "P-4m2", "property": "Bader charges", "method": {"name": "r²SCAN+rVV10, with Bader's analysis of the density", "program": "our DFT code", "known_error": "In our tests on over 100 crystals, our DFT code's and VASP's mean charges of an element differed by 0.01 e in the median, and by about 0.3 e at most, in perchlorates, where our DFT code's match a calculation with all the electrons."}, "notes": ["Sites are numbered by element in the order of the structure's list, and are given only where an element's atoms differ by 0.05 e or more.", "A Bader charge is not an oxidation state: in a salt it's usually smaller, and in an alloy it also counts how the atoms share the space.", "Our own script averages the atoms' charges, and gives any maximum of the density on a bond between two like atoms of a non-metal or metalloid to those atoms.", "Electrons between the atoms, as in an electride, count as an atom's unless the density has a maximum there.", "The values leave out spin–orbit coupling."], "values": {"mean_charges_e": {"Sr": 1.37, "Pd": -0.67, "Bi": -0.43}, "charges_of_unlike_sites_e": {"Pd1": -0.61, "Pd2": -0.61, "Pd3": -0.79, "Bi1": -0.56, "Bi2": -0.56, "Bi3": -0.44, "Bi4": -0.18}, "mean_basin_volumes_Å3": {"Sr": 19.9, "Pd": 22.6, "Bi": 37.6}}, "structure": {"cell": {"a": 4.672, "c": 20.531}, "sites": [["Sr", "2g", 0, 0.5, 0.1216], ["Sr", "2g", 0, 0.5, 0.6179], ["Pd", "1a", 0, 0, 0], ["Pd", "1b", 0.5, 0.5, 0], ["Pd", "1c", 0.5, 0.5, 0.5], ["Bi", "2e", 0, 0, 0.2503], ["Bi", "2f", 0.5, 0.5, 0.2512], ["Bi", "2g", 0, 0.5, 0.4368], ["Bi", "2g", 0, 0.5, 0.9284]], "relaxed_in": "r²SCAN+rVV10", "starting_structure": "a calculated one from the Alexandria database"}, "ground_state": {"method": "r²SCAN+rVV10", "program": "our DFT code", "energy_above_hull_meV_per_atom": 72, "magnetic_order": "none"}, "run_times": {"this_property": ["Our DFT code, r²SCAN+rVV10 single point with Bader charges (15 atoms, 256 k-points): 48 s on 16 vCPUs (Intel Xeon)."]}}